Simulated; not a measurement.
{"material": "amorphous Hf₀.₆Zr₀.₄O₂ on SiGe₃", "family": "amorphous insulators on silicon, germanium and other cubic channels", "design": {"channel": "SiGe3", "host": "Hf", "guest": "Zr", "share": 0.4, "nitrogen": 0}, "what": "one cell of amorphous Hf₀.₆Zr₀.₄O₂", "formula": "Hf20Zr13O66", "method": "Quenched from the melt with the learned potential PET-MAD, which also gave the vibrations, and relaxed with its cell in r²SCAN (our DFT code). The gap with vibrations is from one snapshot, so its difference from the gap at rest is noisy. A gap is at Γ. It passes over one filled level for every 20 anions, and up to as many empty ones that are spread over fewer than ten atoms. The optical permittivity is from r²SCAN in VASP.", "check_against_measurements": {"summary": "This method failed its check, against internal photoemission from one group on 12 channels and photoemission from seven groups on silicon. Between channels, a change in the insulator's conduction edge over the channel's valence edge was 0.68 eV off (root mean square), where 0.5 was allowed and predicting no change gives 0.70. A change of insulator was 0.69 eV off for electrons, against 0.64, and 0.87 for holes, against 0.92. Without silica, both were about twice as far off as predicting no change. Against internal photoemission, the conduction edges of insulators other than silica lay 0.5 eV too low on silicon, on average, and 0.5 eV too high on germanium. Barriers for holes were 0.7 eV too high on average, and Al₂O₃'s and HfO₂'s on silicon 0.9 to 2.3 eV too high. Nine of the alloy channels weren't compared, SiGe among them. The channel's gap, which the barrier for electrons subtracts, is unchecked, as are the density, the permittivity and the bonds.", "properties": {}}, "caveats": ["By our own rule, a cell is partly crystallised if its cations' strongest Bragg peak is over half a perfect crystal's. Glassy ones have 0.15 to 0.4 of it, and some lie between.", "The hybrid's gaps of these glasses can miss those of real films by about 2 eV either way. Silica's is 9.9 eV against a measured 8.9 (Afanas'ev and Stesmans, 2000)."], "quench_ps": 13.8, "partly_crystallised": false, "density_g_cm3": 7.542, "optical_permittivity_zz": 4.29, "gap_ev": {"r2scan": 4.211, "hse06": 5.3, "dielectric_dependent_pbe0": 5.907, "dielectric_dependent_pbe0_with_vibrations": 5.686}, "cations": {"Hf": {"anions_around": 6.4, "median_bond_angstrom": 2.116}, "Zr": {"anions_around": 6.462, "median_bond_angstrom": 2.122}}, "largest_force_left_ev_angstrom": 0.04, "structure_from_learned_potential": {"lattice_angstrom": [[10.858, 0.0, 0.0], [0.0, 10.858, 0.0], [0.0, 0.0, 10.858]], "sites_fractional": [["O", 0.7539, 0.1477, 0.2942], ["O", 0.3136, 0.6807, 0.2036], ["O", 0.6067, 0.5074, 0.3438], ["Hf", 0.607, 0.2811, 0.3478], ["Hf", 0.4504, 0.8236, 0.1876], ["O", 0.5128, 0.3347, 0.9202], ["Zr", 0.6744, 0.4943, 0.5369], ["Hf", 0.8169, 0.182, 0.8571], ["O", 0.2259, 0.994, 0.5813], ["O", 0.6048, 0.9547, 0.1692], ["Zr", 0.3591, 0.2723, 0.0213], ["O", 0.8062, 0.6513, 0.1418], ["O", 0.9517, 0.0482, 0.4839], ["Hf", 0.6468, 0.9879, 0.3536], ["O", 0.2252, 0.7494, 0.9778], ["O", 0.2222, 0.1369, 0.3758], ["O", 0.6738, 0.4531, 0.725], ["Zr", 0.162, 0.8174, 0.6222], ["O", 0.1925, 0.369, 0.5534], ["O", 0.2292, 0.2355, 0.1551], ["Hf", 0.6004, 0.0173, 0.6626], ["Hf", 0.0794, 0.7898, 0.0848], ["O", 0.0044, 0.0801, 0.2326], ["O", 0.4582, 0.9684, 0.8128], ["O", 0.704, 0.0867, 0.5276], ["O", 0.035, 0.4526, 0.7284], ["O", 0.3541, 0.4004, 0.7181], ["O", 0.334, 0.3882, 0.3436], ["Hf", 0.5834, 0.0145, 0.9863], ["O", 0.8554, 0.5656, 0.3676], ["Zr", 0.159, 0.3123, 0.3336], ["O", 0.4298, 0.1156, 0.6078], ["Hf", 0.8526, 0.4879, 0.7828], ["O", 0.0199, 0.7051, 0.247], ["Hf", 0.1798, 0.3325, 0.7537], ["Hf", 0.8613, 0.201, 0.5227], ["Zr", 0.5026, 0.4824, 0.8034], ["O", 0.1607, 0.6296, 0.5451], ["O", 0.8909, 0.0209, 0.7952], ["Hf", 0.4397, 0.5217, 0.2505], ["O", 0.2007, 0.4053, 0.9213], ["O", 0.1078, 0.5124, 0.3438], ["Zr", 0.366, 0.445, 0.5306], ["Zr", 0.4735, 0.7377, 0.5212], ["Hf", 0.3557, 0.0212, 0.4479], ["Zr", 0.0574, 0.0217, 0.8865], ["O", 0.6514, 0.1055, 0.823], ["O", 0.3791, 0.6034, 0.4167], ["O", 0.6973, 0.8671, 0.6934], ["O", 0.357, 0.9691, 0.2532], ["O", 0.9584, 0.1552, 0.9872], ["O", 0.0172, 0.3398, 0.2047], ["O", 0.7493, 0.3369, 0.4556], ["O", 0.3537, 0.7671, 0.6751], ["O", 0.5378, 0.3447, 0.183], ["O", 0.1641, 0.9817, 0.0336], ["Zr", 0.6865, 0.6988, 0.0133], ["Hf", 0.9507, 0.5241, 0.2129], ["O", 0.9675, 0.8601, 0.9618], ["O", 0.1336, 0.8831, 0.2485], ["Zr", 0.6627, 0.3684, 0.0398], ["O", 0.7975, 0.3845, 0.1696], ["O", 0.4417, 0.1111, 0.0441], ["O", 0.3549, 0.4591, 0.0978], ["O", 0.7189, 0.1768, 0.0362], ["O", 0.3061, 0.2085, 0.8571], ["O", 0.1175, 0.1539, 0.7553], ["O", 0.0652, 0.59, 0.0592], ["O", 0.9962, 0.3172, 0.4533], ["O", 0.5228, 0.3526, 0.5045], ["O", 0.566, 0.6588, 0.1655], ["O", 0.7164, 0.8696, 0.946], ["O", 0.8568, 0.2621, 0.695], ["O", 0.5541, 0.8029, 0.3391], ["O", 0.7957, 0.862, 0.3363], ["O", 0.4864, 0.83, 0.0034], ["O", 0.0637, 0.8175, 0.4622], ["Hf", 0.8853, 0.2086, 0.1596], ["Hf", 0.2015, 0.0557, 0.1963], ["O", 0.2113, 0.9166, 0.8034], ["O", 0.6615, 0.6792, 0.4994], ["O", 0.4956, 0.5669, 0.6212], ["O", 0.8558, 0.5319, 0.6014], ["Hf", 0.9694, 0.93, 0.3544], ["O", 0.5119, 0.1232, 0.3635], ["Hf", 0.2404, 0.5605, 0.0024], ["Hf", 0.8444, 0.8355, 0.7981], ["Zr", 0.0255, 0.4924, 0.5292], ["Hf", 0.7107, 0.6758, 0.3147], ["O", 0.5211, 0.9255, 0.5145], ["O", 0.311, 0.8251, 0.4408], ["O", 0.8168, 0.6535, 0.8606], ["O", 0.386, 0.6122, 0.879], ["Hf", 0.181, 0.702, 0.359], ["O", 0.6216, 0.5365, 0.9544], ["O", 0.005, 0.801, 0.7124], ["Zr", 0.3613, 0.803, 0.8587], ["Zr", 0.3086, 0.0695, 0.7367], ["O", 0.8175, 0.3653, 0.9171]]}, "structure_after_r2scan": {"lattice_angstrom": [[10.722, -0.066, 0.183], [-0.066, 10.715, 0.05], [0.183, 0.05, 11.141]], "sites_fractional": [["O", 0.7474, 0.1495, 0.2824], ["O", 0.3131, 0.6784, 0.2091], ["O", 0.6036, 0.5016, 0.342], ["Hf", 0.6104, 0.2862, 0.3459], ["Hf", 0.4524, 0.8224, 0.1837], ["O", 0.5113, 0.333, 0.9217], ["Zr", 0.685, 0.4967, 0.5278], ["Hf", 0.8169, 0.1829, 0.8539], ["O", 0.2216, 0.9982, 0.5848], ["O", 0.6052, 0.954, 0.1635], ["Zr", 0.3541, 0.2724, 0.0194], ["O", 0.8091, 0.6586, 0.1382], ["O", 0.9488, 0.0469, 0.4796], ["Hf", 0.6429, 0.9895, 0.3466], ["O", 0.2273, 0.7529, 0.9866], ["O", 0.219, 0.1295, 0.3714], ["O", 0.6741, 0.4606, 0.7168], ["Zr", 0.1619, 0.8169, 0.6199], ["O", 0.1974, 0.3678, 0.5727], ["O", 0.2271, 0.2373, 0.159], ["Hf", 0.6005, 0.019, 0.6581], ["Hf", 0.075, 0.7918, 0.0887], ["O", 0.0041, 0.078, 0.2294], ["O", 0.4556, 0.9705, 0.8084], ["O", 0.7026, 0.0903, 0.5211], ["O", 0.0362, 0.4544, 0.7376], ["O", 0.3632, 0.3886, 0.722], ["O", 0.3366, 0.3818, 0.3521], ["Hf", 0.5811, 0.0179, 0.9846], ["O", 0.8382, 0.5635, 0.3618], ["Zr", 0.1591, 0.3076, 0.3301], ["O", 0.4303, 0.1169, 0.6058], ["Hf", 0.8503, 0.4934, 0.7769], ["O", 0.0155, 0.7069, 0.2533], ["Hf", 0.181, 0.3344, 0.7639], ["Hf", 0.8629, 0.2014, 0.5246], ["Zr", 0.5038, 0.4824, 0.8018], ["O", 0.165, 0.6294, 0.5453], ["O", 0.8998, 0.0228, 0.799], ["Hf", 0.4377, 0.5178, 0.2532], ["O", 0.2077, 0.4073, 0.9274], ["O", 0.1066, 0.5124, 0.3498], ["Zr", 0.3735, 0.44, 0.5355], ["Zr", 0.4698, 0.7365, 0.5198], ["Hf", 0.354, 0.0219, 0.4501], ["Zr", 0.0603, 0.0252, 0.8963], ["O", 0.6518, 0.1055, 0.8172], ["O", 0.3815, 0.6006, 0.4177], ["O", 0.7006, 0.8698, 0.6908], ["O", 0.3636, 0.9647, 0.2607], ["O", 0.9573, 0.1621, 0.9864], ["O", 0.0142, 0.3391, 0.2134], ["O", 0.7588, 0.3358, 0.4458], ["O", 0.3518, 0.7703, 0.6764], ["O", 0.5396, 0.3458, 0.1827], ["O", 0.1608, 0.9805, 0.0403], ["Zr", 0.6893, 0.7008, 0.0118], ["Hf", 0.9465, 0.5238, 0.218], ["O", 0.97, 0.8587, 0.9606], ["O", 0.1384, 0.882, 0.2497], ["Zr", 0.6615, 0.3687, 0.0374], ["O", 0.8016, 0.3875, 0.1563], ["O", 0.426, 0.1019, 0.0488], ["O", 0.3525, 0.4576, 0.1043], ["O", 0.7115, 0.1748, 0.0286], ["O", 0.2955, 0.1977, 0.868], ["O", 0.1156, 0.1579, 0.7545], ["O", 0.0665, 0.5899, 0.0695], ["O", 0.0082, 0.3112, 0.4579], ["O", 0.532, 0.3501, 0.5081], ["O", 0.5667, 0.6583, 0.1651], ["O", 0.7149, 0.8747, 0.9421], ["O", 0.8537, 0.2617, 0.6916], ["O", 0.5491, 0.804, 0.3354], ["O", 0.7934, 0.8651, 0.3317], ["O", 0.4831, 0.8305, 0.0014], ["O", 0.0617, 0.8168, 0.4637], ["Hf", 0.8887, 0.2072, 0.1571], ["Hf", 0.2164, 0.052, 0.1942], ["O", 0.2065, 0.9171, 0.8055], ["O", 0.6593, 0.6808, 0.4908], ["O", 0.4925, 0.5679, 0.6214], ["O", 0.8658, 0.5286, 0.5958], ["Hf", 0.9709, 0.928, 0.3542], ["O", 0.5093, 0.1265, 0.3645], ["Hf", 0.2439, 0.5627, 0.0106], ["Hf", 0.8445, 0.84, 0.7945], ["Zr", 0.0419, 0.4837, 0.5398], ["Hf", 0.7069, 0.6813, 0.3074], ["O", 0.5225, 0.9252, 0.513], ["O", 0.3068, 0.8259, 0.4482], ["O", 0.8155, 0.6572, 0.8591], ["O", 0.3845, 0.6125, 0.877], ["Hf", 0.1787, 0.7023, 0.3605], ["O", 0.6197, 0.5383, 0.9531], ["O", 0.0023, 0.7909, 0.7094], ["Zr", 0.3588, 0.8059, 0.8571], ["Zr", 0.3054, 0.072, 0.734], ["O", 0.8127, 0.3679, 0.907]]}, "run_times": ["r²SCAN and HSE06 on the channel's crystal in our DFT code (8 atoms): 227 s on 16 vCPUs (AMD EPYC).", "melt, quench and vibrations of the glass with PET-MAD, 6 runs (99 atoms): 1,323 to 3,395 s each on 4 vCPUs (AMD EPYC, Intel Xeon).", "r²SCAN relaxation of the glass in our DFT code, 6 runs (99 atoms): 97 to 280 s each on 16 vCPUs (AMD EPYC, Intel Xeon).", "levels of the glass in our DFT code, once with HSE06 and twice with dielectric-dependent PBE0, 6 runs (99 atoms): 339 to 911 s each on 16 vCPUs (AMD EPYC, Intel Xeon).", "melt and quench of the insulator on the channel with PET-MAD, 10 runs (224 atoms): 622 to 1,335 s each on 16 vCPUs (AMD EPYC, Intel Xeon).", "r²SCAN relaxation of the stack in our DFT code, 10 runs (224 atoms): 238 to 698 s each on 16 vCPUs (AMD EPYC, Intel Xeon)."]}